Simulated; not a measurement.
{"formula": "Y3Ni2Ga4", "space_group": "C2/m", "property": "relaxed structure and formation energy", "method": {"name": "r²SCAN", "program": "dft", "known_error": "On alloys and other crystals with few anions or none in our tests, it missed measured formation enthalpies by 0.05 eV per atom and volumes by 1.5% on average. Its competing phases and elements may have used any of our builds. Put on one zero, their energies agreed within 0.13 meV per atom in nine of ten, but about one magnetic run in fifty ended in another state."}, "notes": ["A learned potential took the relaxation's first steps, and DFT finished it. No distortion of lower symmetry was looked for, except any that an order of spins or orbitals brings, so the crystal may be unstable against one.", "The hull is built from a list of measured and predicted phases of these elements, in the same method. Most of those were relaxed by a learned potential and then loosely by DFT, which in a few left the potential's cell as it was.", "In our tests the cohesive energies of 22 transition metals missed by 0.4 eV per atom on average, and a compound carries its elements' errors in proportion.", "The states at the Fermi level are averaged over about 0.1 eV.", "A label such as Y1 counts that element's sites, in the structure's order.", "The formation energy is relative to hcp Y (ferromagnetic in r²SCAN, unlike the real metal; the moments lower that metal by about 40 meV per Y atom), ferromagnetic fcc Ni and α-Ga.", "Our list of phases has no other structure of this formula, so none was compared."], "structure": {"cell": {"a": 10.406, "b": 4.245, "c": 8.3, "beta": 111.39}, "sites": [["Y", "2a", 0, 0, 0], ["Y", "4i", 0.3227, 0, 0.3562], ["Ni", "4i", 0.4005, 0, 0.7317], ["Ga", "4i", 0.0308, 0, 0.361], ["Ga", "4i", 0.2668, 0, 0.9195]], "relaxed_in": "r²SCAN", "before_relaxation": {"source": "a calculated one from the Alexandria database", "space_group": "C2/m", "cell": {"a": 10.46, "b": 4.289, "c": 8.36, "beta": 111.9}, "sites": [["Y", "2a", 0, 0, 0], ["Y", "4i", 0.3225, 0, 0.3566], ["Ni", "4i", 0.4015, 0, 0.7322], ["Ga", "4i", 0.0304, 0, 0.361], ["Ga", "4i", 0.2676, 0, 0.9201]]}}, "values": {"formation_energy_eV_per_atom": -0.684, "energy_above_hull_meV_per_atom": 26, "cohesive_energy_eV_per_atom": 4.35, "band_gap_eV": 0.0, "states_at_fermi_level_per_eV_per_atom": 0.44, "unenhanced_sommerfeld_coefficient_mJ_per_K2_per_mol_of_atoms": 1.03, "density_g_per_cm3": 6.45, "volume_Å3_per_atom": 18.97, "magnetic_order": "none", "dimensions_of_bonding": 3, "is_polar": false, "nearest_neighbours_Å": {"Ni–Ga": 2.44, "Y–Ga": 2.89, "Y–Ni": 2.92}, "neighbours": {"Y1": "8 Ga (2 at 2.89, 2 at 3.08 and 4 at 3.11 Å), 4 Ni at 2.98 Å and 2 Y at 3.57 Å", "Y2": "4 Ni (1 at 2.92, 2 at 3.03 and 1 at 3.22 Å), 8 Ga at 3.01 to 3.45 Å and 2 Y at 3.57 and 3.59 Å", "Ni": "3 Ga (1 at 2.44 and 2 at 2.45 Å) and 6 Y at 2.92 to 3.22 Å", "Ga1": "2 Ni at 2.45 Å, 2 Ga at 2.61 and 3.12 Å and 6 Y at 2.89 to 3.12 Å", "Ga2": "1 Ni at 2.44 Å, 3 Ga (2 at 2.60 and 1 at 3.12 Å) and 6 Y at 3.01 to 3.45 Å"}, "lowest_mixture_of_other_formulas": [{"formula": "Y2NiGa3", "space_group": "P6_3/mmc", "share_of_atoms": 0.667, "formation_energy_eV_per_atom": -0.737, "structure_is_by_analogy": true}, {"formula": "YNiGa", "space_group": "Pnma", "share_of_atoms": 0.333, "formation_energy_eV_per_atom": -0.658, "structure_is_from": "the Materials Project"}], "energy_above_that_mixture_meV_per_atom": 26}, "notes_on_the_results": {"notes": ["The relaxed crystal is itself among the listed phases, one from Alexandria.", "No lower state came from starting with parallel or opposed spins."]}, "run_times": {"relaxation_and_ground_state": ["The learned potential PET-OMat, first guess at the structure, which DFT may not use (9 atoms): 8 s on 4 vCPUs (Intel Xeon).", "r²SCAN single point, 2 runs (9 atoms): 9 s (240 k-points, light settings) and 15 s (64 k-points, spin-polarised) on 4 vCPUs (AMD EPYC).", "r²SCAN single point, 9 runs: from 10 s (9 atoms, 240 k-points, spin-polarised, light settings) to 35 s (18 atoms, 120 k-points, spin-polarised, light settings) on 16 vCPUs, summing to 2.8 min.", "r²SCAN relaxation (9 atoms, 240 k-points, 6 steps): 17 s on 16 vCPUs (AMD EPYC).", "r²SCAN single point with band energies (9 atoms, 288 k-points, bands at 390 k-points): 13 s on 16 vCPUs (AMD EPYC).", "Together these used 54 vCPU-minutes."]}}